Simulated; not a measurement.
{"formula": "WOCl4", "space_group": "I4mm", "property": "the electronic and static permittivities, Born charges and optical vibrations at Γ", "method": {"name": "the dielectric response, starting from the crystal as relaxed in RPBE", "program": "our DFT code", "run_in": "RPBE", "as_run": ["Our DFT code calculated the response to a field and the vibrations at Γ by perturbation theory in RPBE, for the relaxed crystal."], "by_quantity": ["birefringence: RPBE, of the electrons alone, at long wavelengths; in size", "refractive index: RPBE, of the electrons alone, at long wavelengths"], "in_general": "Perturbation theory gives the electronic permittivity and, except in most magnets, the Born charges. Where it can't take the ground state's functional, another stands in. Harmonic vibrations give the ions' part. Against measurements, r²SCAN's electronic permittivity was typically 5% off (HSE06's 2%), at worst 31% high or 66% low, and the top frequency 3%. Across 120 crystals, r²SCAN's static permittivity was typically 4% off below 20, and 21% above. Our DFT code gives the electrons' response and force constants. A repeat uses VASP. Our own scripts take slopes where runs give only forces or Berry phases, impose symmetry and sum rules, find the modes, and apply Gonze and Lee's formulas."}, "notes": ["Our DFT code calculated the response to a field and the vibrations at Γ by perturbation theory in RPBE, for the relaxed crystal."], "caution": "Some of these results are doubtful; see the notes after them.", "structure": {"cell": {"a": 9.536, "c": 5.597}, "sites": [["W", "2a", 0, 0, 0], ["O", "2a", 0, 0, 0.3026], ["Cl", "8d", 0.2357, 0, 0.9034]], "relaxed_in": "RPBE", "starting_structure": "a measured one from the Crystallography Open Database"}, "values": {"electronic_permittivity": 2.11, "static_permittivity": 2.5, "refractive_index": 1.453, "birefringence": 0.151, "lowest_optical_vibration_at_Γ_in_cm⁻¹": 5, "highest_vibration_at_Γ_without_the_longitudinal_shift_in_cm⁻¹": 1001, "highest_vibration_at_Γ_with_the_longitudinal_shift_in_cm⁻¹": 1009}, "notes_on_the_results": {"notes": ["Electronic permittivity ε∞, with the ions held: 2.26 in the plane of a and b and 1.82 along c, with a mean of 2.11. Well below the gap and above the vibrations, the mean gives a refractive index of 1.453, and the birefringence is 0.151, with the lower index for a field along c.", "Born charges in e, as means over directions: W +3.33 (principal values +1.99, +4.01 and +4.01), O −0.66 (principal values −1.47, −0.26 and −0.26), Cl −0.67 (principal values −1.56, −0.37 and −0.08). For a shift and a field along c they are +1.99, −1.47 and −0.13.", "Static permittivity, with the ions free and the cell held: 2.78 in the plane of a and b and 1.87 along c, with a mean of 2.48. Of the 0.37 that the ions add to the mean, 0.21 comes from the vibration at 357 cm⁻¹ (kinetic energy 75% Cl and 24% W) and 0.13 from that at 149 cm⁻¹ (82% Cl and 16% W). The polar vibrations' mean frequency, weighted by what each adds and taken over inverse squares, is 216 cm⁻¹.", "Optical vibrations at Γ, without the longitudinal shift, in cm⁻¹: 5, 30* (×2), 48, 149* (×2), 155*, 217, 255* (×2), 301, 357* (×2), 381*, 1001*. Those marked * are infrared-active. The lowest one's kinetic energy is 100% Cl, and the highest one's 92% O. With the field that a long polar wave brings, the highest frequency in any direction is 1009 cm⁻¹.", "The lowest frequency is too near zero to tell whether the crystal would distort, since for such a vibration a real one under 20 cm⁻¹ can't be told from an imaginary one."], "on_the_method": {"caveats": ["The lowest frequency is too near zero to tell whether the crystal would distort, since for such a vibration a real one under 20 cm⁻¹ can't be told from an imaginary one.", "Its layers, chains or molecules are all but unbound in this functional, so its volume probably depends on where the relaxation stopped."]}}, "run_times": {"this_calculation": ["Our DFT code, RPBE DFPT Γ-point phonons, permittivity and Born charges with their ground state (6 atoms, 81 k-points, 81-point k-mesh for the density and further k-points of its own for the field's response): 9 s on 16 vCPUs (AMD EPYC)."]}}